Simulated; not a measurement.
{"formula": "Mn7AuN2", "space_group": "P4/mmm", "property": "Bader charges", "method": {"name": "r²SCAN, with Bader's analysis of the density", "program": "our DFT code", "known_error": "In our tests on over 100 crystals, our DFT code's and VASP's mean charges of an element differed by 0.01 e in the median, and by about 0.3 e at most, in perchlorates, where our DFT code's match a calculation with all the electrons."}, "notes": ["Sites are numbered by element in the order of the structure's list, and are given only where an element's atoms differ by 0.05 e or more.", "A Bader charge is not an oxidation state: in a salt it's usually smaller, and in an alloy it also counts how the atoms share the space.", "Our own script averages the atoms' charges, and gives any maximum of the density on a bond between two like atoms of a non-metal or metalloid to those atoms.", "Electrons between the atoms, as in an electride, count as an atom's unless the density has a maximum there.", "The values leave out spin–orbit coupling.", "The remaining notes are on the crystal's structure and ground state.", "r²SCAN can give a metal moments that are too large, or that the real one lacks, and can choose the wrong order.", "r²SCAN's large moments on Mn made several metals' volumes over 5% too large in our tests."], "values": {"mean_charges_e": {"Mn": 0.68, "Au": -1.41, "N": -1.67}, "charges_of_unlike_sites_e": {"Mn1": 0.58, "Mn2": 1.02, "Mn3": 0.0, "Mn4": 0.79}, "mean_basin_volumes_Å3": {"Mn": 12.1, "Au": 23.4, "N": 9.8}}, "structure": {"cell": {"a": 3.996, "c": 7.992}, "sites": [["Mn", "1a", 0, 0, 0], ["Mn", "1b", 0, 0, 0.5], ["Mn", "1c", 0.5, 0.5, 0], ["Mn", "4i", 0, 0.5, 0.2484], ["Au", "1d", 0.5, 0.5, 0.5], ["N", "2g", 0, 0, 0.2492]], "relaxed_in": "r²SCAN", "starting_structure": "a calculated one, made by putting other elements into a structure from the Materials Project or the Crystallography Open Database and relaxing it with the learned potential PET-OMat"}, "ground_state": {"method": "r²SCAN", "program": "our DFT code", "energy_above_hull_meV_per_atom": 0, "magnetic_order": "ferrimagnetic"}, "run_times": {"this_property": ["Our DFT code, r²SCAN single point with Bader charges (10 atoms, 648 k-points, spin-polarised): 94 s on 4 vCPUs (AMD EPYC)."]}}